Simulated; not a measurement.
{"material": "Pm-3m TaIr₃(110) on Im-3m Mo(110)", "family": "joints between two conductors", "design": {"substrate": "Mo", "film": "TaIr3", "fit": 1}, "method": "One abrupt interface between two stoichiometric slabs in vacuum, at 0 K, with the film strained to the substrate. Indices are on the axes of each space group's standard setting. Each crystal was relaxed beforehand in r²SCAN+rVV10 in VASP. The learned potential PET-MAD ranked its faces and endings, and with D3 chose the arrangement, and but for magnetic metals and some other magnets set the film's thinning and inner displacements and each slab's far face, which DFT holds as they are. r²SCAN+rVV10 in our DFT code (PAW, 480 eV, dipole correction) relaxed up to 6 Å on each side of the interface, and the same atoms of each slab alone, for up to three pairs of endings. The values are those of the pair with the highest work of separation less the cost of its two cuts, which is the potential's less what the bare slabs gain in DFT.", "check_against_measurements": {"summary": "The works were compared with published values for 30 pairs. The 6 pairs of solid elements, whose values rest on estimated surface energies, were 0.27 J/m² off (root mean square), but the 24 of a metal on a carbide, nitride or boride, mostly measured as liquid drops and then raised by 28% (the median by which the solid metals' calculated surface energies exceed their liquids' measured surface tensions), were 1.3 J/m² too high on average, and their differences hardly beat predicting none (1.15 against 1.26 J/m²). The work functions of 41 faces, nearly all of elements, were 0.31 eV off, and 0.11 eV too low on average. Works between other compounds, and the distance, are unchecked. About a fifth of the library was added after this comparison: most of its magnets, ordered alloys and semimetals, every crystal of over 24 atoms, and those with Pr, Nd or a noble gas.", "properties": {"work of separation": {"bar": "missed, with an error in a change of 1.18 J/m², against a bar of 0.45 and 1.44 for predicting no change", "least_change_taken_as_resolved": "1.45 J/m²"}, "contact potential": {"bar": "missed, with an error in a change of 0.41 eV, against a bar of 0.30 and 0.82 for predicting no change", "least_change_taken_as_resolved": "0.45 eV"}}}, "warnings": ["Nothing tests how far the two crystals would react in time, or whether this interface could be grown. Other faces, endings or oxygen contents can give very different values."], "substrate": {"formula": "Mo", "space_group": "Im-3m", "lattice_lengths_A": [3.149, 3.149, 3.149], "face": "(110)", "cells_in_the_ending": 1, "outer_planes_before_relaxing": "Mo, Mo at 2.2 Å", "bare_work_function_eV": 4.68}, "film": {"formula": "TaIr3", "space_group": "Pm-3m", "lattice_lengths_A": [3.886, 3.886, 3.886], "face": "(110)", "cells_in_the_ending": 1, "outer_planes_before_relaxing": "Ir₂, TaIr at 1.4 Å, Ir₂ at 2.7 Å", "on_the_relaxed_bare_face": "each element's outermost atom lies at a depth of 0.0 Å for Ir and 1.2 Å for Ta", "note": "The lattice lengths are the unstrained crystal's, and the bare levels the strained film's.", "bare_work_function_eV": 4.58}, "fit": "2 cells of TaIr₃(110) on 6 of Mo(110), with [1-10] along [1-1-1], in 42.1 Å² and 76 atoms; the film is strained by −0.8% and −0.8% in the plane and +0.6% along its normal", "values": {"work_of_separation_J_per_m2": 5.65, "shortest_distance_across_A": 2.51, "contact_potential_eV": -0.09}, "standard_errors": {}, "definitions": {"work_of_separation_J_per_m2": "The energy to part the interface into two relaxed slabs, with the film still strained.", "shortest_distance_across_A": "The shortest distance between an atom of the substrate and one of the film.", "contact_potential_eV": "The film's work function less the substrate's, on the bare faces that join."}, "search": ["the learned potential PET-MAD, with D3's dispersion, relaxed 32 placings of 2 pairs of endings, and has a work of separation of 5.84 J/m² for this one", "TaIr₃ ends, before relaxing and in one cell of its face, in Ir₂, TaIr at 1.4 Å, Ir₂ at 2.7 Å"], "other_endings": ["in the same DFT with TaIr₃ ending in TaIr, Ir₂ at 1.4 Å, TaIr at 2.7 Å, which ranks 0.96 J/m² behind: contact potential −0.62 eV and work of separation 4.67 J/m², with a bare work function of 4.05 eV for TaIr₃ and Ir–Mo nearest across (its joined cell's furthest atom, of Mo, moved 0.24 Å)"], "bonding": "shortest distance across 2.51 Å (Ir–Mo, the film's atom first); contacts within 1.17 times their covalent radii and 0.7 Å of both atoms' shortest: Ir–Mo 28.5 per nm² at 2.51–2.76 Å", "structure": {"cell_A": [[-5.454, 0.0, 0.0], [0.0, -7.713, 0.0], [0.0, 0.0, 38.4]], "symbols": "Mo Mo Mo Mo Mo Mo Mo Mo Mo Mo Mo Mo Mo Mo Mo Mo Mo Mo Mo Mo Mo Mo Mo Mo Mo Mo Mo Mo Mo Mo Mo Mo Mo Mo Mo Mo Ta Ir Ir Ir Ta Ir Ir Ir Ta Ir Ir Ir Ta Ir Ir Ir Ta Ir Ir Ir Ta Ir Ir Ir Ta Ir Ir Ir Ta Ir Ir Ir Ta Ir Ir Ir Ta Ir Ir Ir", "substrate_atoms": 36, "positions_from_the_learned_potential_A": [[-2.73, -3.85, 6.54], [-3.64, -5.14, 8.66], [-2.73, -3.86, 10.88], [-3.64, -5.13, 13.1], [-2.71, -3.84, 15.36], [-3.53, -5.17, 17.42], [-3.64, -1.28, 6.54], [-4.54, -2.57, 8.66], [-3.64, -1.29, 10.88], [-4.54, -2.57, 13.1], [-3.65, -1.3, 15.36], [-4.59, -2.57, 17.65], [-0.0, -3.85, 6.54], [-0.91, -5.14, 8.66], [0.0, -3.86, 10.88], [-0.92, -5.13, 13.1], [-5.44, -3.84, 15.35], [-0.8, -5.17, 17.47], [-0.91, -1.28, 6.54], [-1.82, -2.57, 8.66], [-0.91, -1.29, 10.88], [-1.82, -2.57, 13.1], [-0.92, -1.3, 15.35], [-1.77, -2.58, 17.65], [-1.82, -6.42, 6.54], [-2.73, -0.0, 8.66], [-1.82, -6.43, 10.88], [-2.72, -0.01, 13.1], [-1.81, -6.43, 15.25], [-2.84, -7.69, 17.42], [-4.55, -6.42, 6.54], [-0.0, -0.0, 8.66], [-4.54, -6.43, 10.88], [-5.45, -0.01, 13.1], [-4.55, -6.42, 15.25], [-0.11, -7.69, 17.47], [-0.46, -2.57, 31.84], [-3.18, -2.57, 31.86], [-1.8, -4.5, 30.66], [-4.56, -4.5, 30.67], [-3.18, -2.57, 29.23], [-0.46, -2.57, 29.23], [-4.55, -4.5, 27.84], [-1.82, -4.5, 27.84], [-0.46, -2.57, 26.46], [-3.18, -2.57, 26.46], [-1.82, -4.5, 25.08], [-4.55, -4.5, 25.08], [-3.18, -2.57, 23.67], [-0.46, -2.57, 23.69], [-4.54, -4.5, 22.33], [-1.81, -4.5, 22.33], [-0.46, -2.57, 20.87], [-3.18, -2.57, 20.96], [-1.98, -4.51, 19.61], [-4.66, -4.49, 19.61], [-0.46, -6.43, 31.84], [-3.18, -6.43, 31.86], [-1.8, -0.64, 30.66], [-4.56, -0.64, 30.67], [-3.18, -6.43, 29.23], [-0.46, -6.43, 29.23], [-4.55, -0.64, 27.84], [-1.82, -0.64, 27.84], [-0.46, -6.43, 26.46], [-3.18, -6.43, 26.46], [-1.82, -0.64, 25.08], [-4.55, -0.64, 25.08], [-3.18, -6.43, 23.67], [-0.46, -6.43, 23.69], [-4.56, -0.65, 22.33], [-1.82, -0.64, 22.33], [-0.46, -6.43, 20.87], [-3.18, -6.43, 20.96], [-1.71, -0.65, 19.6], [-4.38, -0.64, 19.61]], "relaxed_positions_A": [[-2.73, -3.85, 6.54], [-3.64, -5.14, 8.66], [-2.73, -3.86, 10.88], [-3.64, -5.13, 13.1], [-2.7, -3.86, 15.36], [-3.51, -5.16, 17.45], [-3.64, -1.28, 6.54], [-4.54, -2.57, 8.66], [-3.64, -1.29, 10.88], [-4.54, -2.57, 13.11], [-3.66, -1.28, 15.36], [-4.6, -2.57, 17.63], [-0.0, -3.85, 6.54], [-0.91, -5.14, 8.66], [0.0, -3.86, 10.88], [-0.92, -5.13, 13.1], [-5.43, -3.85, 15.35], [-0.78, -5.18, 17.52], [-0.91, -1.28, 6.54], [-1.82, -2.57, 8.66], [-0.91, -1.29, 10.88], [-1.82, -2.57, 13.11], [-0.93, -1.29, 15.35], [-1.77, -2.58, 17.64], [-1.82, -6.42, 6.54], [-2.73, -0.0, 8.66], [-1.82, -6.43, 10.88], [-2.72, -0.01, 13.1], [-1.81, -6.43, 15.27], [-2.85, -7.69, 17.45], [-4.55, -6.42, 6.54], [0.0, -0.0, 8.66], [-4.54, -6.43, 10.88], [-5.45, -0.01, 13.1], [-4.55, -6.42, 15.27], [-0.13, -7.67, 17.52], [-0.46, -2.57, 31.85], [-3.18, -2.57, 31.88], [-1.8, -4.5, 30.67], [-4.56, -4.5, 30.68], [-3.18, -2.57, 29.24], [-0.45, -2.57, 29.25], [-4.55, -4.5, 27.85], [-1.82, -4.5, 27.85], [-0.46, -2.57, 26.47], [-3.18, -2.57, 26.47], [-1.82, -4.5, 25.09], [-4.55, -4.5, 25.09], [-3.18, -2.57, 23.67], [-0.46, -2.57, 23.71], [-4.54, -4.51, 22.35], [-1.81, -4.51, 22.35], [-0.46, -2.57, 20.9], [-3.18, -2.57, 21.0], [-1.98, -4.48, 19.61], [-4.65, -4.46, 19.62], [-0.46, -6.43, 31.85], [-3.18, -6.43, 31.88], [-1.8, -0.64, 30.67], [-4.56, -0.64, 30.68], [-3.18, -6.43, 29.24], [-0.45, -6.43, 29.25], [-4.55, -0.64, 27.85], [-1.82, -0.64, 27.85], [-0.46, -6.43, 26.47], [-3.18, -6.43, 26.47], [-1.82, -0.64, 25.09], [-4.55, -0.64, 25.09], [-3.18, -6.43, 23.67], [-0.46, -6.43, 23.71], [-4.56, -0.63, 22.35], [-1.82, -0.63, 22.35], [-0.46, -6.43, 20.82], [-3.18, -6.43, 20.98], [-1.72, -0.68, 19.62], [-4.38, -0.66, 19.61]], "largest_force_eV_per_A": 0.055}, "run_times": ["structure search with the learned potential PET-MAD and D3 (76 atoms): 146 s on 16 vCPUs (AMD EPYC).", "r²SCAN+rVV10 relaxation of a slab in our DFT code, 5 runs (36 to 76 atoms): 18 to 574 s each on 16 vCPUs (AMD EPYC, Intel Xeon).", "r²SCAN+rVV10 single point of a slab in our DFT code, 5 runs (36 to 76 atoms): 16 to 213 s each on 16 vCPUs (AMD EPYC, Intel Xeon)."]}